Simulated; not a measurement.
{"formula": "YbUTe4", "space_group": "Imm2", "property": "electric field gradients and quadrupole couplings", "method": {"name": "r²SCAN+rVV10", "program": "dft", "known_error": "In our tests on 74 crystals, none a known magnet or with a U, 83 quadrupole couplings lay typically 10% from the measured ones, but small ones can be far off, and in four salts with nearly degenerate d orbitals Fe's Mössbauer splittings were mostly 1.6 to 3 times too large."}, "notes": ["The gradients are for atoms at rest. Vzz is the tensor's principal value of largest size. A site's number counts its element's sites in the structure's order.", "Spin–orbit coupling is left out, which can move the gradients at and beside Yb, U and Te. In our tests it moved some heavy elements' by next to nothing, and Bi's in Bi₂Se₃ by over half.", "The gradients are those of the magnetic state, whose order, uneven filling of the orbitals or slight distortion can give a site a gradient or an asymmetry that the structure's symmetry forbids. Where it makes a site's atoms differ, the largest is given.", "The remaining notes are on the crystal's structure and ground state.", "r²SCAN binds trivalent Yb too weakly, by about 0.6 eV for each Yb atom beyond its usual error, and divalent YbCl₂ by 0.4, in our tests against measurement. It also puts Yb's filled 4f levels too high, which narrows the gap of a compound of divalent Yb or closes it.", "A partly filled 5f shell has several states in r²SCAN, and a calculation can end in one that is up to 0.1 eV per atom above the lowest, with another gap and another ranking of the magnetic orders. In our tests, r²SCAN's volumes for metals with moments on uranium ran from 4% too small to 7% too large.", "DFT can miss strong correlation in the 5f bands of uranium, so the real states at the Fermi level may be quite different.", "r²SCAN+rVV10 can give a metal moments that are too large, or that the real one lacks, and can choose the wrong order."], "caution": "Some of these results are doubtful; see the notes after them.", "structure": {"cell": {"a": 4.243, "b": 6.062, "c": 14.187}, "sites": [["Yb", "2a", 0, 0, 0], ["U", "2a", 0, 0, 0.2813], ["Te", "2b", 0, 0.5, 0.3462], ["Te", "2b", 0, 0.5, 0.9371], ["Te", "4d", 0, 0.2532, 0.6468]], "relaxed_in": "r²SCAN+rVV10", "starting_structure": "a guess, made by putting other elements into another crystal's structure, and relaxing or resizing it with learned potentials"}, "values": {"sites": {"Yb": {"Vzz_1e21_V_per_m2": null}, "U": {"Vzz_1e21_V_per_m2": null}, "Te1": {"Vzz_1e21_V_per_m2": 6.31, "asymmetry": 0.8, "Vzz_axis": "towards a neighbouring U"}, "Te2": {"Vzz_1e21_V_per_m2": -0.44, "asymmetry": 0.75, "Vzz_axis": "towards a neighbouring Yb"}, "Te3": {"Vzz_1e21_V_per_m2": 51.3, "asymmetry": 0.13, "Vzz_axis": "along b (towards a neighbouring Te)"}}}, "ground_state": {"method": "r²SCAN+rVV10", "program": "dft", "energy_above_hull_meV_per_atom": 28, "magnetic_order": "antiferromagnetic"}, "notes_on_the_results": {"notes": ["In 10²¹ V/m², Vzz comes out as +3.77 (asymmetry 0.55) at Yb and +5.92 (asymmetry 0.23) at U. That isn't given as a value, since the f shell may be partly filled, and this calculation can't be relied on for which of its orbitals are filled.", "By Löwdin's projections, Te1's p orbital along the axis of Vzz holds 1.40 electrons, and the two across it 1.51 each on average; Te2's p orbital along the axis of Vzz holds 1.50 electrons, and the two across it 1.43 each on average; Te3's p orbital along the axis of Vzz holds 1.15 electrons, and the two across it 1.51 each on average. These counts move charge from anions to cations, so they compare only between sites with like neighbours, and to about 0.03 electron. In our tests such counts followed large changes of a gradient, but not always those of about 10%.", "Where the asymmetry is near 1, Vzz's sign and axis say little.", "The remaining notes are on the crystal's structure and ground state.", "The ground state's moments on uranium are the spins alone, without the orbital moments that spin–orbit coupling brings. The real moments on uranium, and their order, may be quite different, and in many such metals they vanish.", "In its magnetic order, a distortion shifts atoms by up to 0.01 Å, which is averaged out in the structure that is given.", "With an open 4f shell on Yb, the crystal may really have a gap: in our tests r²SCAN left none in NaYbS₂, to which HSE06 gave 2.2 eV.", "Spin–orbit coupling takes the ground state's density of states at the Fermi level from 0.88 to 1.07 per eV per atom. So large a change may come from a sharp peak, and is then unreliable."]}, "run_times": {"this_property": ["r²SCAN+rVV10 single point with electric field gradients, with its SCF unconverged (12 atoms, 675 k-points, spin-polarised): 8.5 min on 16 vCPUs (AMD EPYC).", "r²SCAN+rVV10 single point with electric field gradients, 2 runs (12 atoms, spin-polarised): 6.5 min (288 k-points) and 20 min (675 k-points) on 16 vCPUs (Intel Xeon).", "r²SCAN+rVV10 single point (12 atoms, 288 k-points, spin-polarised): 30 min on 16 vCPUs (Intel Xeon).", "Together these used 18 vCPU-hours."]}}